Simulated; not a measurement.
{"formula": "MgAg2ZnAl", "space_group": "P3m1", "property": "relaxed structure and formation energy", "method": {"name": "r²SCAN", "program": "dft", "known_error": "On alloys and other crystals with few anions or none in our tests, it missed measured formation enthalpies by 0.05 eV per atom and volumes by 1.5% on average. Its competing phases and elements may have used any of our builds. Put on one zero, their energies agreed within 0.13 meV per atom in nine of ten, but about one magnetic run in fifty ended in another state."}, "notes": ["A learned potential took the relaxation's first steps, and DFT finished it. No distortion of lower symmetry was looked for, except any that an order of spins or orbitals brings, so the crystal may be unstable against one.", "The hull is built from a list of measured and predicted phases of these elements, in the same method. Most of those were relaxed by a learned potential and then loosely by DFT, which in a few left the potential's cell as it was.", "In our tests the cohesive energies of 22 transition metals missed by 0.4 eV per atom on average, and a compound carries its elements' errors in proportion.", "The states at the Fermi level are averaged over about 0.1 eV.", "A label such as Ag1 counts that element's sites, in the structure's order.", "The formation energy is relative to hcp Mg, fcc Ag, hcp Zn and fcc Al.", "Our list of phases has no other structure of this formula, so none was compared."], "structure": {"cell": {"a": 4.48, "c": 5.236}, "sites": [["Mg", "1a", 0, 0, 0], ["Ag", "1b", "1/3", "2/3", 0.1664], ["Ag", "1c", "2/3", "1/3", 0.8648], ["Zn", "1b", "1/3", "2/3", 0.6543], ["Al", "1c", "2/3", "1/3", 0.3773]], "relaxed_in": "r²SCAN", "before_relaxation": {"source": "a calculated one from the Alexandria database", "space_group": "P3m1", "cell": {"a": 4.553, "c": 5.26}, "sites": [["Mg", "1a", 0, 0, 0], ["Ag", "1b", "1/3", "2/3", 0.1624], ["Ag", "1c", "2/3", "1/3", 0.8618], ["Zn", "1b", "1/3", "2/3", 0.651], ["Al", "1c", "2/3", "1/3", 0.3721]]}}, "values": {"formation_energy_eV_per_atom": -0.061, "energy_above_hull_meV_per_atom": 71, "cohesive_energy_eV_per_atom": 2.56, "band_gap_eV": 0.0, "states_at_fermi_level_per_eV_per_atom": 0.25, "unenhanced_sommerfeld_coefficient_mJ_per_K2_per_mol_of_atoms": 0.59, "density_g_per_cm3": 6.06, "volume_Å3_per_atom": 18.2, "magnetic_order": "none", "dimensions_of_bonding": 3, "is_polar": true, "nearest_neighbours_Å": {"Ag–Al": 2.55, "Ag–Zn": 2.55, "Mg–Ag": 2.68}, "neighbours": {"Mg": "6 Ag (3 at 2.68 and 3 at 2.73 Å), 3 Zn at 3.16 Å and 3 Al at 3.25 Å", "Ag1": "2 Zn at 2.55 and 2.68 Å, 3 Mg at 2.73 Å, 3 Al at 2.81 Å and 3 Ag at 3.03 Å", "Ag2": "2 Al at 2.55 and 2.68 Å, 3 Mg at 2.68 Å, 3 Zn at 2.81 Å and 3 Ag at 3.03 Å", "Zn": "5 Ag (1 at 2.55, 1 at 2.68 and 3 at 2.81 Å), 3 Al at 2.97 Å and 3 Mg at 3.16 Å", "Al": "5 Ag (1 at 2.55, 1 at 2.68 and 3 at 2.81 Å), 3 Zn at 2.97 Å and 3 Mg at 3.25 Å"}, "lowest_mixture_of_other_formulas": [{"formula": "MgAg2Al", "space_group": "Fm-3m", "share_of_atoms": 0.667, "formation_energy_eV_per_atom": -0.158, "structure_is_from": "the Materials Project"}, {"formula": "MgAgZn4", "space_group": "F-43m", "share_of_atoms": 0.2, "formation_energy_eV_per_atom": -0.109, "structure_is_from": "Alexandria"}, {"formula": "AgZn2", "space_group": "Fd-3m", "share_of_atoms": 0.1, "formation_energy_eV_per_atom": -0.048, "structure_is_by_analogy": true}, {"formula": "Al", "share_of_atoms": 0.033}], "energy_above_that_mixture_meV_per_atom": 71}, "notes_on_the_results": {"notes": ["No lower state came from starting with parallel spins."]}, "run_times": {"relaxation_and_ground_state": ["The learned potential PET-MAD, first guess at the structure, which DFT may not use (5 atoms): 10 s on 4 vCPUs (Intel Xeon).", "r²SCAN single point, 5 runs (5 atoms): from 8 s (5×5×5 k-mesh, spin-polarised) to 14 s (1,152 k-points) on 4 vCPUs (AMD EPYC), summing to 51 s.", "r²SCAN relaxation (5 atoms, 448 k-points, 5 steps): 15 s on 4 vCPUs (AMD EPYC).", "r²SCAN relaxation (5 atoms, 1,152 k-points, 5 steps): 10 s on 16 vCPUs (AMD EPYC).", "r²SCAN single point with band energies (5 atoms, 486 k-points, bands at 250 k-points): 15 s on 4 vCPUs (AMD EPYC).", "Together these used 8.7 vCPU-minutes."]}}